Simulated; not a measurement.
{"series": "Ions by the loss of Cl from WClₙBr2, in the gas", "what_changes": "the number of Cl ligands, n", "about": "These values are gathered from the members' own records, and the series may have further members that aren't given here. A pair of members is compared in the methods that have both. The methods disagree on it if two put it in opposite orders, each by more than any stated margin, and it's otherwise too close to tell if one is within that margin. Signs are counted likewise. A percentage is null where the mean size is within the margin. Agreement between methods doesn't show that they're right.", "quantities": [{"quantity": "the threshold at 0 K of dissociative attachment, with the electron on what is lost, in eV", "methods_and_checks": ["A threshold is the least energy that an electron has to bring for the parts at rest, with no barrier or resonance calculated, and a negative one means that the step gives out energy. Single points in PySCF, in a triple-zeta basis with diffuse functions (quadruple zeta for CCSD(T)), on ωB97X-D3(BJ) structures, with a shared spin–orbit shift and, unless the value is vertical, zero-point energy. A member may never have been made. Each ion has the lowest form that any start reached. Other isomers weren't searched for, and may lie lower. Thresholds of attachment aren't checked against measurements."], "members": [{"member": "e⁻ + WClBr2 → WBr2 + Cl⁻", "ωB97M-V": 0.85, "PBE0-D3(BJ)": 0.9, "r²SCAN-D4": 0.93, "B2GP-PLYP-D3(BJ)": 0.99, "CCSD(T)": 0.83}, {"member": "e⁻ + WCl2Br2 → WClBr2 + Cl⁻", "ωB97M-V": 0.24, "PBE0-D3(BJ)": 0.37, "r²SCAN-D4": 0.49, "B2GP-PLYP-D3(BJ)": 0.47, "CCSD(T)": 0.25}, {"member": "e⁻ + WCl3Br2 → WCl2Br2 + Cl⁻", "ωB97M-V": -0.99, "PBE0-D3(BJ)": -0.78, "r²SCAN-D4": -0.71, "B2GP-PLYP-D3(BJ)": -0.66, "CCSD(T)": -0.84}], "agreement": {"margin": 0.05, "all methods": {"on_each_member's_sign": {"agree": 3, "disagree": 0}, "on_each_pair's_order": {"agree": 3, "disagree": 0}}, "PBE0-D3(BJ) against ωB97M-V": {"on_each_member's_sign": {"agree": 3, "disagree": 0}, "on_each_pair's_order": {"agree": 3, "disagree": 0}, "mean_difference": 0.13, "mean_absolute_difference_as_percent_of_the_mean_size": 18.8, "mean_absolute_difference_in_changes_between_members_as_percent_of_their_mean_size": 8.7}, "r²SCAN-D4 against ωB97M-V": {"on_each_member's_sign": {"agree": 3, "disagree": 0}, "on_each_pair's_order": {"agree": 3, "disagree": 0}, "mean_difference": 0.203, "mean_absolute_difference_as_percent_of_the_mean_size": 29.3, "mean_absolute_difference_in_changes_between_members_as_percent_of_their_mean_size": 10.9}, "B2GP-PLYP-D3(BJ) against ωB97M-V": {"on_each_member's_sign": {"agree": 3, "disagree": 0}, "on_each_pair's_order": {"agree": 3, "disagree": 0}, "mean_difference": 0.233, "mean_absolute_difference_as_percent_of_the_mean_size": 33.7, "mean_absolute_difference_in_changes_between_members_as_percent_of_their_mean_size": 10.3}, "CCSD(T) against ωB97M-V": {"on_each_member's_sign": {"agree": 3, "disagree": 0}, "on_each_pair's_order": {"agree": 3, "disagree": 0}, "mean_difference": 0.0467, "mean_absolute_difference_as_percent_of_the_mean_size": 8.7, "mean_absolute_difference_in_changes_between_members_as_percent_of_their_mean_size": 9.2}}}, {"quantity": "the threshold at 0 K of dissociative ionisation, in eV", "methods_and_checks": ["A threshold is the least energy that an electron has to bring for the parts at rest, with no barrier or resonance calculated, and a negative one means that the step gives out energy. Single points in PySCF, in a triple-zeta basis with diffuse functions (quadruple zeta for CCSD(T)), on ωB97X-D3(BJ) structures, with a shared spin–orbit shift and, unless the value is vertical, zero-point energy. A member may never have been made. Each ion has the lowest form that any start reached. Other isomers weren't searched for, and may lie lower. The check that follows covers only the members that are marked as within it. On 16 measured thresholds of dissociative ionisation (of halomethanes, three hydrides and three carbonyls), ωB97M-V is off by a mean of 0.25 eV (2.1%), which passes the limit of 3% that was set beforehand, as do its trends."], "members": [{"member": "e⁻ + WClBr2 → WBr2⁺ + Cl + 2 e⁻", "ωB97M-V": 12.37, "PBE0-D3(BJ)": 12.28, "r²SCAN-D4": 12.26, "B2GP-PLYP-D3(BJ)": 12.25, "CCSD(T)": 12.19}, {"member": "e⁻ + WCl2Br2 → WClBr2⁺ + Cl + 2 e⁻", "note": "The singlet of WClBr2⁺ lies too close to its triplet to be sure of its spin.", "ωB97M-V": 11.98, "PBE0-D3(BJ)": 11.92, "r²SCAN-D4": 11.93, "B2GP-PLYP-D3(BJ)": 11.89, "CCSD(T)": 11.84}, {"member": "e⁻ + WCl3Br2 → WCl2Br2⁺ + Cl + 2 e⁻", "ωB97M-V": 10.7, "PBE0-D3(BJ)": 10.65, "r²SCAN-D4": 10.65, "B2GP-PLYP-D3(BJ)": 10.62, "CCSD(T)": 10.63}], "agreement": {"margin": 0.05, "all methods": {"on_each_member's_sign": {"agree": 3, "disagree": 0}, "on_each_pair's_order": {"agree": 3, "disagree": 0}}, "PBE0-D3(BJ) against ωB97M-V": {"on_each_member's_sign": {"agree": 3, "disagree": 0}, "on_each_pair's_order": {"agree": 3, "disagree": 0}, "mean_difference": -0.0667, "mean_absolute_difference_as_percent_of_the_mean_size": 0.6, "mean_absolute_difference_in_changes_between_members_as_percent_of_their_mean_size": 2.4}, "r²SCAN-D4 against ωB97M-V": {"on_each_member's_sign": {"agree": 3, "disagree": 0}, "on_each_pair's_order": {"agree": 3, "disagree": 0}, "mean_difference": -0.07, "mean_absolute_difference_as_percent_of_the_mean_size": 0.6, "mean_absolute_difference_in_changes_between_members_as_percent_of_their_mean_size": 3.6}, "B2GP-PLYP-D3(BJ) against ωB97M-V": {"on_each_member's_sign": {"agree": 3, "disagree": 0}, "on_each_pair's_order": {"agree": 3, "disagree": 0}, "mean_difference": -0.0967, "mean_absolute_difference_as_percent_of_the_mean_size": 0.8, "mean_absolute_difference_in_changes_between_members_as_percent_of_their_mean_size": 2.4}, "CCSD(T) against ωB97M-V": {"on_each_member's_sign": {"agree": 3, "disagree": 0}, "on_each_pair's_order": {"agree": 3, "disagree": 0}, "mean_difference": -0.13, "mean_absolute_difference_as_percent_of_the_mean_size": 1.1, "mean_absolute_difference_in_changes_between_members_as_percent_of_their_mean_size": 6.6}}}, {"quantity": "the threshold at 0 K of dissociative attachment, with the electron on what remains, in eV", "methods_and_checks": ["A threshold is the least energy that an electron has to bring for the parts at rest, with no barrier or resonance calculated, and a negative one means that the step gives out energy. Single points in PySCF, in a triple-zeta basis with diffuse functions (quadruple zeta for CCSD(T)), on ωB97X-D3(BJ) structures, with a shared spin–orbit shift and, unless the value is vertical, zero-point energy. A member may never have been made. Each ion has the lowest form that any start reached. Other isomers weren't searched for, and may lie lower. Thresholds of attachment aren't checked against measurements."], "members": [{"member": "e⁻ + WClBr2 → WBr2⁻ + Cl", "note": "The quartet of WBr2⁻ lies too close to its sextet to be sure of its spin.", "ωB97M-V": 2.43, "PBE0-D3(BJ)": 2.37, "r²SCAN-D4": 2.5, "B2GP-PLYP-D3(BJ)": 2.54, "CCSD(T)": 2.27}, {"member": "e⁻ + WCl2Br2 → WClBr2⁻ + Cl", "ωB97M-V": 1.79, "PBE0-D3(BJ)": 1.93, "r²SCAN-D4": 2.17, "B2GP-PLYP-D3(BJ)": 2.08, "CCSD(T)": 1.75}, {"member": "e⁻ + WCl3Br2 → WCl2Br2⁻ + Cl", "note": "CCSD(T) is unsure, since its triples move it by 0.63 eV for this value.", "ωB97M-V": 0.2, "PBE0-D3(BJ)": 0.54, "r²SCAN-D4": 0.83, "B2GP-PLYP-D3(BJ)": 0.71, "CCSD(T)": 0.35}], "agreement": {"margin": 0.05, "all methods": {"on_each_member's_sign": {"agree": 3, "disagree": 0}, "on_each_pair's_order": {"agree": 3, "disagree": 0}}, "PBE0-D3(BJ) against ωB97M-V": {"on_each_member's_sign": {"agree": 3, "disagree": 0}, "on_each_pair's_order": {"agree": 3, "disagree": 0}, "mean_difference": 0.14, "mean_absolute_difference_as_percent_of_the_mean_size": 12.2, "mean_absolute_difference_in_changes_between_members_as_percent_of_their_mean_size": 17.9}, "r²SCAN-D4 against ωB97M-V": {"on_each_member's_sign": {"agree": 3, "disagree": 0}, "on_each_pair's_order": {"agree": 3, "disagree": 0}, "mean_difference": 0.36, "mean_absolute_difference_as_percent_of_the_mean_size": 24.4, "mean_absolute_difference_in_changes_between_members_as_percent_of_their_mean_size": 25.1}, "B2GP-PLYP-D3(BJ) against ωB97M-V": {"on_each_member's_sign": {"agree": 3, "disagree": 0}, "on_each_pair's_order": {"agree": 3, "disagree": 0}, "mean_difference": 0.303, "mean_absolute_difference_as_percent_of_the_mean_size": 20.6, "mean_absolute_difference_in_changes_between_members_as_percent_of_their_mean_size": 17.9}, "CCSD(T) against ωB97M-V": {"on_each_member's_sign": {"agree": 3, "disagree": 0}, "on_each_pair's_order": {"agree": 3, "disagree": 0}, "mean_difference": -0.0167, "mean_absolute_difference_as_percent_of_the_mean_size": 7.9, "mean_absolute_difference_in_changes_between_members_as_percent_of_their_mean_size": 13.9}}}]}